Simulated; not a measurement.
{"formula": "GeSeS", "space_group": "P2_1/c", "property": "point defect", "of": {"defect": "S on Se's site"}, "method": {"name": "r²SCAN+rVV10 supercell at one k-point, searched from several starting structures in PBEsol, corrected for its size, and set against HSE06's band edges", "program": "VASP 6.6.1, with our DFT code for the band edges and the permittivity, and pydefect 0.10.1 for the correction", "known_error": "This sort of defect wasn't checked systematically, but donors' levels deeper than 0.1 eV were 0.4 eV from measured ones on average, and anion vacancies' 0.6 eV; formation energies were 0.5 eV off for Schottky and Frenkel pairs, nearly all in halides, and a like calculation of neutral oxygen vacancies was 0.8 eV off."}, "notes": ["Charges from +2 to −2 were calculated, in a supercell of 48 atoms whose images lie 11.5 Å apart. There, at one mean-value k-point, away from Γ, VASP relaxed 14 defect structures with PBEsol, and then, with r²SCAN+rVV10, the best at each charge that the defect held. A relaxation stops, often at its first step in the second functional, once it is predicted to gain under 4 meV more in the first or 8 meV in the second, and that gain is counted. One that runs out of steps may have up to 50 meV left. The size correction (after Kumagai and Oba) uses a static permittivity of 5.7 to 8.2 by axis.", "An electron that might trap itself beside it wasn't sought. Only the nearest neighbours are listed, so longer bonds may be left out. HSE06 often makes so wide a gap too narrow, by a few tenths of an eV or, in the widest, by over 2 eV, so levels may lie further from one edge or both than is given, and one just inside the true gap may be missed. The edges' error also passes into the formation energies of charged states, and of those with a shallow or localised carrier.", "The remaining notes are on the crystal's structure and ground state.", "The gap in r²SCAN+rVV10 is typically 20 to 30% too narrow, by our tests."], "values": {"host_band_gap_eV": 2.61, "stable_charges": [0], "transition_levels": [], "formation_energy_with_fermi_level_at_valence_band_top_eV": {"0": 0.04}, "formation_energy_with_fermi_level_in_mid_gap_eV": 0.04, "growth_for_these_energies": {"favours_the_defect": "most", "chemical_potentials_from_elements_at_0_K_eV": {"S": -0.15, "Se": 0.0}, "in_equilibrium_with": ["the phases into which the crystal would decompose, in its place", "solid GeS₂ from the Materials Project", "solid GeSe₂ from the Materials Project"]}}, "structure": {"cell": {"a": 6.207, "b": 8.434, "c": 5.989, "beta": 99.86}, "sites": [["Ge", "4e", 0.1269, 0.1388, 0.1275], ["Se", "4e", 0.2529, 0.6076, 0.5073], ["S", "4e", 0.2533, 0.1385, 0.4985]], "relaxed_in": "r²SCAN+rVV10", "starting_structure": "a calculated one, made by putting other elements into a structure from the Materials Project or the Crystallography Open Database and relaxing it with the learned potential PET-OMat"}, "ground_state": {"method": "r²SCAN+rVV10", "program": "our DFT code", "energy_above_hull_meV_per_atom": 7, "magnetic_order": "none"}, "notes_on_the_results": {"notes": ["Aligned by the mean electrostatic potential, HSE06's valence-band top lies 0.32 eV below r²SCAN+rVV10's, and its conduction-band bottom 0.32 eV above r²SCAN+rVV10's, whose gap is 1.97 eV with the supercell's settings. Unless it is said below, a deep level stays put while those edges move, so its depth changes by that edge's shift.", "The defect is neutral at every Fermi level, with no level in the gap.", "At a charge of 0, it has 2 Ge at 2.24 Å, where Se had 2 Ge at 2.37 Å.", "These energies put the crystal 7 meV per atom above its competing phases of other formulas, which is within the functional's error, so it is taken as level with them, which narrows the chemical potentials' range or fixes them."]}, "run_times": {"this_property": ["Our DFT code, r²SCAN single point, 2 runs (12 atoms): 9 s (36 k-points) and 17 s (126 k-points) on 4 vCPUs (AMD EPYC).", "Our DFT code, r²SCAN single point with band energies, 2 runs (12 atoms, 36 k-points): 8 s (bands at 56 k-points) and 12 s (bands at 95 k-points) on 16 vCPUs (AMD EPYC).", "Our DFT code, r²SCAN single point with band energies, 3 runs (12 atoms): from 13 s (36 k-points, bands at 30 k-points) to 17 s (60 k-points, bands at 4 k-points) on 4 vCPUs (AMD EPYC), summing to 46 s.", "Our DFT code, HSE06 single point with band energies (12 atoms, 45 k-points, bands at 6 k-points): 2.6 min on 16 vCPUs (AMD EPYC).", "Our DFT code, r²SCAN DFPT Γ-point phonons, permittivity and Born charges with their ground state (12 atoms, 60 k-points, further k-points of its own for the field's response): 53 s on 16 vCPUs (AMD EPYC).", "pydefect, finite-size charge corrections, 15 runs: 2 to 4 s each on 4 vCPUs (AMD EPYC), summing to 42 s.", "Its runs, timed or not, include those on the perfect crystal, and any on an element, but not those behind its hull of competing phases."]}}